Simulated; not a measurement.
{"fragment": "H2", "formula": "H2", "covered_by": "Si*, 18 in the cell, or 15.6 a nm²", "face": "NiSi₂(111)", "about": "Part of a network of reactions for the thermal atomic layer deposition of NiSi2 on itself. The slab was cut from the crystal at rev-vdW-DF2's lattice (a = 5.437 Å), and is 10.9 Å thick, with its lowest 50% of atoms held and Si outermost. In rev-vdW-DF2 it had the lowest surface energy of 18 endings of 9 low-index faces that aren't polar, each in its smallest cell, at chemical potentials midway between those of the film's equilibria with its two neighbouring solids. In rev-vdW-DF2's tests of this slab with Cl, CO and an adatom, a finer k-mesh than the energies' moved an energy of adsorption by up to 0.02 eV (2.5%), a wider cell (where the site was the same) by 0.009 eV (1.1%), and more held layers by 0.01 eV (1.2%), where the percentages are of those energies' mean size.", "method": "Plane-wave PAW DFT in our DFT code. rev-vdW-DF2 made the structures and vibrations, from starts that learned potentials proposed, and r²SCAN+rVV10, optB88-vdW and RPBE are single points on those structures. optB88-vdW is close kin to rev-vdW-DF2, so their agreement shows little. RPBE has no dispersion, so it binds large fragments too weakly, to the slab and to each other. A star marks what is adsorbed. Energies are electronic, with no zero-point energy unless they say so. PET-MAD ran with D3 dispersion. The slab is Ni36Si72, with its lowest 54 atoms held, in a cell of 1.15 nm² by 30 Å, with a dipole correction. Its k-mesh is 2×2 shifted for structures and 3×3 shifted for energies, which are extrapolated from a Gaussian smearing of 0.2 eV. Each energy had a search for lower electronic states. rev-vdW-DF2's also tested for a magnet, and the other methods have spin only where it found one. In a bond or a structure the slab's atoms are marked (s) and the layer's (l), and z is from the slab's highest atom under the layer alone. Atoms count as bonded within 1.22 times the sum of their covalent radii plus 0.1 Å, and hollows of different stacking aren't told apart. Wavenumbers are with the slab held still, so by the reduced mass the stretch of a bond to one of its atoms is too low, by up to about half where that atom is much the lighter. The layer is held still too, so the stretch of a heavy atom's bond to one of its light atoms can be several times too low. The layer serves as the surface. Its atoms stay near their places in the lowest arrangement found in which all touch the slab, and none of the slab's moves by over about 1.8 Å. Each energy is taken against that layer alone. Whatever the equation names is added to the whole layer. Whether such a layer would form, or last at a process's temperature, isn't tested here.", "the_layer_alone_in_rev-vdW-DF2": {"copies_by_their_bonds": {"Si to 1 Ni and 3 Si": 9, "Si to 1 Si": 9}, "contacts_of_bonding_length_between_copies": {"Si–Si": 27}}, "known_errors": ["Against 9 binding energies of H, O and small molecules on Ru, Rh and Ir, derived from measurements, the mean absolute error was 0.33 eV (29% of the mean size) in rev-vdW-DF2, 0.49 (43%) in r²SCAN+rVV10, 0.33 (29%) in optB88-vdW and 0.29 (25%) in RPBE. In rev-vdW-DF2, all of them were too strong. RPBE's error is mostly that of NH₃ and two alkanes, which it binds too weakly or not at all. In rev-vdW-DF2, 7 differences between them of over 0.2 eV (0.61 on average) were 25% off, and 100% had the right sign. So rev-vdW-DF2 missed our pass mark (0.2 eV and 25%, with differences under 50% off and 85% right in sign). Trends between faces are barely tested. No measured case had a halogen, a precursor or a large ligand, or was on Mo or a compound.", "That check is of clean faces. Among spectators only two values were checked, water's binding among O on Ru and CO's barrier to burning among O on Rh (with 0.44 of a layer, against the measured 0.5), and the mean absolute error was 0.18 eV (20% of the mean size) in rev-vdW-DF2, 0.33 (37%) in r²SCAN+rVV10, 0.18 (21%) in optB88-vdW and 0.27 (30%) in RPBE. These are too few for a pass.", "A lower arrangement may exist. A fragment that is no step's reactant has seldom had such a start.", "Of 161 random states and tops on covered faces, a search twice as long from another seed found one lower by over 0.1 eV for 29 (18%), by 1.12 eV at most, and only a higher one for 25. It found one for 1 of the 2 that had none.", "In 14 random cases with no spin in the narrower cells, VASP's r²SCAN+rVV10 gave the saddles' heights over their two ends within 0.008 eV of this program's on average (1.0% of their mean size), and 0.04 eV at worst."], "search": "The learned potential PET-MAD relaxed 40 starts, and then 16 changes to the lowest. The starts brought the free molecule down onto the layer, so a lower form may lie behind a barrier. Another learned potential relaxed the lowest again, with more starts. DFT relaxed 5 of the proposed structures.", "reaction": "H2(g) → H2*", "its_energy_eV": {"covered": {"rev-vdW-DF2": -0.04, "r²SCAN+rVV10": -0.03, "optB88-vdW": -0.05, "RPBE": 0.01, "range": "0.06 eV, of values near zero (0.02 eV without RPBE)", "signs": "too near zero to tell"}, "clean": {"rev-vdW-DF2": -0.05, "r²SCAN+rVV10": -0.04, "optB88-vdW": -0.06, "RPBE": 0.02}}, "rise_from_the_clean_face_eV": {"rev-vdW-DF2": 0.01, "r²SCAN+rVV10": 0.01, "optB88-vdW": 0.01, "RPBE": -0.01, "range": "0.02 eV, of values near zero (0.00 eV without RPBE)", "signs": "too near zero to tell"}, "in_rev-vdW-DF2": {"bonded": "no bond to the slab", "bonded_on_the_clean_face": "no bond to the slab", "bonds_to_the_slab_Å": "none, and the nearest contact is 3.54 Å", "own_bonds_Å": {"H1–H2": 0.75}, "bader_charge_e": -0.01, "bader_charges_e": {"H1": -0.0, "H2": -0.01}, "work_function_eV": {"the_layer_alone": 4.77, "with_it": 4.75}, "wavenumbers_cm-1": "74i 40 76 98 111 4280", "structure_Å": "H1 0.00 0.00 6.22; H2 -0.05 0.45 5.62"}, "run_times": ["a search for a fragment's layers with the learned potential PET-MAD (129 atoms): 3,088 s on 16 vCPUs (AMD EPYC).", "anneals by molecular dynamics, and relaxations with a learned potential, and not DFT (126 atoms): 99 s on one shared H100.", "relaxations with a learned potential, and not DFT, 2 runs (126 to 128 atoms): 1 to 4 s each on one shared H100.", "rev-vdW-DF2 relaxation of a slab in our DFT code, 7 runs (126 to 128 atoms): 89 to 222 s each on 16 vCPUs (AMD EPYC, Intel Xeon).", "rev-vdW-DF2 single point on a slab in our DFT code, with a search for lower electronic states, 4 runs (126 to 128 atoms): 62 to 627 s each on 16 vCPUs (AMD EPYC, Intel Xeon).", "a search for a fragment's poses with the learned potential PET-MAD (128 atoms): 204 s on 16 vCPUs (AMD EPYC).", "r²SCAN+rVV10 single point on a slab in our DFT code, with a search for lower electronic states, 2 runs (126 to 128 atoms): 231 to 443 s each on 16 vCPUs (AMD EPYC, Intel Xeon).", "optB88-vdW single point on a slab in our DFT code, with a search for lower electronic states, 2 runs (126 to 128 atoms): 101 to 143 s each on 16 vCPUs (Intel Xeon).", "RPBE single point on a slab in our DFT code, with a search for lower electronic states, 2 runs (126 to 128 atoms): 53 to 65 s each on 16 vCPUs (AMD EPYC, Intel Xeon).", "rev-vdW-DF2 force constants of an adsorbate by finite differences in our DFT code (128 atoms): 250 s on 16 vCPUs (AMD EPYC)."]}